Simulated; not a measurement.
{"formula": "BaAgSb", "space_group": "P6_3/mmc", "property": "self-trapping of a carrier as a small polaron", "of": {"carrier": "electron"}, "method": {"name": "r²SCAN+rVV10 supercell at one k-point, searched from several distortions in PBEsol, with the carrier's self-interaction avoided by taking its energy from an orbital of the distorted, neutral cell and its forces from a run with a twentieth of it", "program": "VASP 6.6.1, with our DFT code for the permittivities", "known_error": "In 34 cases in oxides and halides, of which only three were free holes, it agreed with measurement on whether a carrier traps itself."}, "notes": ["A starting distortion around a single atom was calculated for Ba and Ag, and for no other element.", "The values leave out spin–orbit coupling.", "The remaining notes are on the crystal's structure and ground state.", "With spin–orbit coupling a gap in r²SCAN+rVV10 is usually too narrow, so it needn't be nearer the real one than the gap without."], "caution": "The crystal's structure or ground state is in some doubt; see the notes after the results.", "structure": {"cell": {"a": 4.843, "c": 9.202}, "sites": [["Ba", "2a", 0, 0, 0], ["Ag", "2c", "1/3", "2/3", 0.25], ["Sb", "2d", "1/3", "2/3", 0.75]], "relaxed_in": "r²SCAN+rVV10", "starting_structure": "a calculated one from the Materials Project"}, "values": {"trapping_energy_eV": 0.0}, "ground_state": {"method": "r²SCAN+rVV10", "program": "our DFT code", "energy_above_hull_meV_per_atom": 0, "magnetic_order": "none"}, "notes_on_the_results": {"notes": ["The supercell has 48 atoms, and its images lie 9.7 Å apart. In that cell, at one mean-value k-point, away from Γ, VASP relaxed two starting distortions with PBEsol, in which none bound the electron, and then the likeliest of them with r²SCAN+rVV10. In r²SCAN+rVV10, at that k-point, the undistorted cell's lowest empty orbital is 56% on Ba, 30% on Ag and 14% on Sb, counting only what lies within spheres about the atoms, which would miss much of it if it is s-like.", "No self-trapped electron was found. From the likeliest starting structure it spread too far to count as localised in both functionals, even when the forces that it exerts on the atoms were artificially increased. So the trapping energy is given as 0. A large polaron, wider than the cell, isn't ruled out.", "The remaining notes are on the crystal's structure and ground state.", "In r²SCAN+rVV10, a gap as narrow as this crystal's is often half the real one, or less."]}, "run_times": {"this_property": ["Our DFT code, r²SCAN single point, 2 runs (6 atoms): 6 s (75 k-points) and 8 s (256 k-points) on 4 vCPUs (AMD EPYC).", "Our DFT code, r²SCAN single point with band energies, 3 runs (6 atoms, 196 k-points): from 7 s (bands at 18 k-points) to 11 s (bands at 84 k-points) on 4 vCPUs (AMD EPYC), summing to 25 s.", "Our DFT code, r²SCAN DFPT Γ-point phonons, permittivity and Born charges with their ground state (6 atoms, 196 k-points, 726-point k-mesh for the density and further k-points of its own for the field's response): 65 s on 16 vCPUs (AMD EPYC)."]}}